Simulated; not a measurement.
{"formula": "HfTi3Mn4", "space_group": "P4/mmm", "property": "magnetocrystalline anisotropy and orbital moments", "method": {"name": "r²SCAN with spin–orbit coupling, in the projected form, by second variation, summed by tetrahedra, without the spins' canting", "program": "dft", "known_error": "On 20 ferromagnetic metals in our tests, given their measured structures and orders, it had the measured easy direction for 16 and the anisotropy constant within a factor of two for 10, but another order can reverse its sign. r²SCAN has no unique form for spins that can tilt. On 60 random magnets with small cells, in the DFT code but with smearing, older PAW data and coarser k-meshes, the spin–orbit part in its multicollinear form, which we trust less, differed from the projected form's by a median of 21%, and had the other sign for 6."}, "notes": ["The anisotropy field is 2K/M, the magnetic hardness is √(K/μ₀M²), and the bound on the energy product is for a coercivity as large as that field.", "With so heavy an element, second variation can be a third off a self-consistent result.", "The anisotropy is for 0 K, and includes the dipolar energy. We haven't tested the orbital moments against measurements.", "An element's sites are numbered as they come in the structure.", "The remaining notes are on the crystal's structure and ground state.", "r²SCAN can give a metal moments that are too large, or that the real one lacks, and can choose the wrong order."], "values": {"anisotropy_constant_MJ_per_m3": 4.42, "anisotropy_energy_meV_per_magnetic_atom": 0.86, "easy_axis": "c", "direction_is_clear_of_the_k_point_error": true, "anisotropy_field_T": 18, "magnetic_hardness_parameter": 3.9, "bound_on_the_energy_product_kJ_per_m3": 73, "spin_magnetisation_T": 0.6, "orbital_moments_μB": {"spins along c": {"Hf": -0.05, "Ti1": -0.01, "Ti2": -0.074, "Mn": -0.015}, "spins along a": {"Hf": -0.043, "Ti1": -0.028, "Ti2": -0.031, "Mn": -0.005}}}, "structure": {"cell": {"a": 4.428, "c": 6.345}, "sites": [["Hf", "1a", 0, 0, 0], ["Ti", "1b", 0, 0, 0.5], ["Ti", "1c", 0.5, 0.5, 0], ["Ti", "1d", 0.5, 0.5, 0.5], ["Mn", "4i", 0, 0.5, 0.2671]], "relaxed_in": "r²SCAN", "starting_structure": "a calculated one from the Alexandria database"}, "ground_state": {"method": "r²SCAN", "program": "dft", "energy_above_hull_meV_per_atom": 55, "magnetic_order": "ferrimagnetic"}, "notes_on_the_results": {"notes": ["Spin–orbit coupling is added to the collinear state by second variation. In r²SCAN the spin moments within atomic spheres are Hf −0.41, Ti1 −1.11, Ti2 −1.19, Ti3 −1.05, Mn 2.98 μB. The magnetic atoms are taken to be those of Mn.", "The easy axis is c. Spins at right angles to it, along a, cost 0.86 meV per magnetic atom more, so K = 4.42 MJ/m³, to within about 0.16 from the k-points and how they are summed.", "In meV per magnetic atom, the energy along a less that along c is made of +0.83 from spin–orbit coupling in second variation with smearing, +0.03 from removing the smearing and +0.00 from the dipolar fields between the atoms (without a sample's shape). Half the change in each element's spin–orbit energy is Hf +0.80, Ti +0.04, Mn −0.06. That splits what two elements cause together equally between them, and would add up to the first part if second order were exact.", "Orbital moments are means over a site's atoms, projected on orthogonalised (Löwdin) atomic orbitals, in second variation, and positive where parallel to the atom's spin.", "The dipolar part is summed over the spin density of the run without spin–orbit coupling. It leaves out each atom's field on itself, taking an atom to be all the points that lie nearest to it.", "In its projected form, r²SCAN sees the spin density only along the direction that is being tested, so a tilt of the spins away from that direction has no exchange field. Symmetry lets the spins cant when they lie along some of these directions. The projected form leaves out the energy of that canting, which can exceed the whole anisotropy, and reverse its sign.", "The finest k-mesh has 3,456 points. The directions' energies are summed on it by tetrahedra, which have no smearing but converge more slowly with the k-mesh. The density, the spin and orbital moments and the elements' shares have a Gaussian smearing of 0.1 eV. The PAW data and the cutoff, of 528 eV, are the defaults of the DFT code."]}, "run_times": {"this_property": ["r²SCAN single point (8 atoms, 432 k-points, spin-polarised): 25 s on 4 vCPUs (Intel Xeon).", "NumPy and SciPy, dipolar sum over the spin density: 5 s on 4 vCPUs (Intel Xeon).", "r²SCAN single point with force-theorem magnetic anisotropy, continued from the converged state (8 atoms, 432 k-points, 3,456-point k-mesh for the non-self-consistent bands, spin-polarised): 3.3 min on 4 vCPUs (Intel Xeon).", "Together these used 15 vCPU-minutes."]}}